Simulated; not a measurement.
{"series": "A molecule breaks one of a surface atom's bonds (the etchant: HF; the proton's relay: HF; the surface: β-Si₃N₄(0001) with 6.0 OH and 6.0 NH per nm²; the site: 1; the atom's end groups: F; the atom's bonds to the solid: 3; the kind of bond: one to the solid)", "what_changes": "the bond", "about": "These values are gathered from the members' own records, and the series may have further members that aren't given here. A pair of members is compared in the methods that have both. The methods disagree on it if two put it in opposite orders, each by more than any stated margin, and it's otherwise too close to tell if one is within that margin. Signs are counted likewise. A percentage is null where the mean size is within the margin. Agreement between methods doesn't show that they're right.", "quantities": [{"quantity": "the barrier from the lowest earlier minimum on the surface to the saddle, in eV", "methods_and_checks": ["Plane-wave PAW DFT on slabs in VASP 6.6.1, with no zero-point terms. A learned potential proposed the structures, r²SCAN+rVV10 converged them, and any other method is a single point on those. Where 17 saddles from the same search were set against experiments, mostly for small molecules on silicon and metals, r²SCAN+rVV10's energy from the gas was off by 0.38 eV on average (70% of their mean size), and too low in 16. Against seven measured activation energies of eliminations from silanes, halodisilanes and germanes in the gas, r²SCAN+rVV10 with zero-point terms was off by 0.18 eV on average (8%), and missed our mark on the changes between like reactions (0.28 eV off, or about 100% of their mean size). On those molecules ωB97M-V (7%) and CCSD(T) (5%) met our marks. The highest step of one atom's removal didn't predict the measured activation energies of eight whole etches of Si and SiO₂, and missed our mark. Three of those, all by halogens or their atoms, had a stage for which no path to a stable product was found, and the other five were off by 0.8 eV on average (about 80%). These checks, and any counts of repeated searches, are from calculations in our DFT code, another code. The quickest 26 of 28 steps that were searched afresh in both codes had the same sort of outcome, though in one a search found only a part of the path. Their r²SCAN+rVV10 barriers and other energies differed by a mean 0.018 eV (under 2%), and by at most 0.05 eV but for two reaction energies (0.13 and 0.28 eV), whose searches probably found different products. The other 2 weren't compared. RPBE has no dispersion term, so can put a state that dispersion binds, as it does a large adsorbed molecule, far too high. The methods' agreement is therefore also counted without it. A value “on a cluster” is a hybrid's on the slab, corrected to the named method on a cluster that is cut from it, and so isn't independent of that hybrid's."], "members": [{"member": "to *N (a back bond)", "note": "Its own record lists a doubt.", "r²SCAN+rVV10": 1.2, "CCSD(T) on a cluster": 1.42, "HSE06-D3(BJ)": 1.35, "rev-vdW-DF2": 1.17, "RPBE": 1.37, "ωB97M-V on a cluster": 1.31}, {"member": "to *NH (a back bond)", "note": "Its own record lists a doubt. The bond may stay as a dative one, so this is an addition across it.", "r²SCAN+rVV10": 0.72, "CCSD(T) on a cluster": 0.93, "HSE06-D3(BJ)": 0.86, "rev-vdW-DF2": 0.75, "RPBE": 0.99, "ωB97M-V on a cluster": 0.82}], "agreement": {"margin": 0.03, "all methods but CCSD(T) on a cluster and RPBE and ωB97M-V on a cluster": {"on_each_member's_sign": {"agree": 2, "disagree": 0}, "on_each_pair's_order": {"agree": 1, "disagree": 0}}, "all methods": {"on_each_member's_sign": {"agree": 2, "disagree": 0}, "on_each_pair's_order": {"agree": 1, "disagree": 0}}, "HSE06-D3(BJ) against r²SCAN+rVV10": {"on_each_member's_sign": {"agree": 2, "disagree": 0}, "on_each_pair's_order": {"agree": 1, "disagree": 0}, "mean_difference": 0.145, "mean_absolute_difference_as_percent_of_the_mean_size": 15.1, "mean_absolute_difference_in_changes_between_members_as_percent_of_their_mean_size": 2.1}, "rev-vdW-DF2 against r²SCAN+rVV10": {"on_each_member's_sign": {"agree": 2, "disagree": 0}, "on_each_pair's_order": {"agree": 1, "disagree": 0}, "mean_difference": 0.0, "mean_absolute_difference_as_percent_of_the_mean_size": 3.1, "mean_absolute_difference_in_changes_between_members_as_percent_of_their_mean_size": 12.5}, "CCSD(T) on a cluster against r²SCAN+rVV10": {"on_each_member's_sign": {"agree": 2, "disagree": 0}, "on_each_pair's_order": {"agree": 1, "disagree": 0}, "mean_difference": 0.215, "mean_absolute_difference_as_percent_of_the_mean_size": 22.4, "mean_absolute_difference_in_changes_between_members_as_percent_of_their_mean_size": 2.1}, "RPBE against r²SCAN+rVV10": {"on_each_member's_sign": {"agree": 2, "disagree": 0}, "on_each_pair's_order": {"agree": 1, "disagree": 0}, "mean_difference": 0.22, "mean_absolute_difference_as_percent_of_the_mean_size": 22.9, "mean_absolute_difference_in_changes_between_members_as_percent_of_their_mean_size": 20.8}, "ωB97M-V on a cluster against r²SCAN+rVV10": {"on_each_member's_sign": {"agree": 2, "disagree": 0}, "on_each_pair's_order": {"agree": 1, "disagree": 0}, "mean_difference": 0.105, "mean_absolute_difference_as_percent_of_the_mean_size": 10.9, "mean_absolute_difference_in_changes_between_members_as_percent_of_their_mean_size": 2.1}}}, {"quantity": "the largest rise on the whole way from the reactants to the products, any desorption included, in eV", "methods_and_checks": ["Plane-wave PAW DFT on slabs in VASP 6.6.1, with no zero-point terms. A learned potential proposed the structures, r²SCAN+rVV10 converged them, and any other method is a single point on those. Where 17 saddles from the same search were set against experiments, mostly for small molecules on silicon and metals, r²SCAN+rVV10's energy from the gas was off by 0.38 eV on average (70% of their mean size), and too low in 16. Against seven measured activation energies of eliminations from silanes, halodisilanes and germanes in the gas, r²SCAN+rVV10 with zero-point terms was off by 0.18 eV on average (8%), and missed our mark on the changes between like reactions (0.28 eV off, or about 100% of their mean size). On those molecules ωB97M-V (7%) and CCSD(T) (5%) met our marks. The highest step of one atom's removal didn't predict the measured activation energies of eight whole etches of Si and SiO₂, and missed our mark. Three of those, all by halogens or their atoms, had a stage for which no path to a stable product was found, and the other five were off by 0.8 eV on average (about 80%). These checks, and any counts of repeated searches, are from calculations in our DFT code, another code. The quickest 26 of 28 steps that were searched afresh in both codes had the same sort of outcome, though in one a search found only a part of the path. Their r²SCAN+rVV10 barriers and other energies differed by a mean 0.018 eV (under 2%), and by at most 0.05 eV but for two reaction energies (0.13 and 0.28 eV), whose searches probably found different products. The other 2 weren't compared. RPBE has no dispersion term, so can put a state that dispersion binds, as it does a large adsorbed molecule, far too high. The methods' agreement is therefore also counted without it. A value “on a cluster” is a hybrid's on the slab, corrected to the named method on a cluster that is cut from it, and so isn't independent of that hybrid's."], "members": [{"member": "to *N (a back bond)", "note": "Its own record lists a doubt.", "r²SCAN+rVV10": 1.2, "CCSD(T) on a cluster": 1.42, "HSE06-D3(BJ)": 1.35, "rev-vdW-DF2": 1.17, "RPBE": 1.37, "ωB97M-V on a cluster": 1.31}, {"member": "to *NH (a back bond)", "note": "Its own record lists a doubt. The bond may stay as a dative one, so this is an addition across it. It includes the relay's own desorption.", "r²SCAN+rVV10": 1.38, "CCSD(T) on a cluster": 1.35, "HSE06-D3(BJ)": 1.38, "rev-vdW-DF2": 1.36, "RPBE": 1.31, "ωB97M-V on a cluster": 1.33}], "agreement": {"margin": 0.03, "all methods but CCSD(T) on a cluster and RPBE and ωB97M-V on a cluster": {"on_each_member's_sign": {"agree": 2, "disagree": 0}, "on_each_pair's_order": {"agree": 0, "disagree": 0, "too_close_to_tell": 1}}, "all methods": {"on_each_member's_sign": {"agree": 2, "disagree": 0}, "on_each_pair's_order": {"agree": 0, "disagree": 1}}, "HSE06-D3(BJ) against r²SCAN+rVV10": {"on_each_member's_sign": {"agree": 2, "disagree": 0}, "on_each_pair's_order": {"agree": 0, "disagree": 0, "too_close_to_tell": 1}, "mean_difference": 0.075, "mean_absolute_difference_as_percent_of_the_mean_size": 5.8, "mean_absolute_difference_in_changes_between_members_as_percent_of_their_mean_size": 83.3}, "rev-vdW-DF2 against r²SCAN+rVV10": {"on_each_member's_sign": {"agree": 2, "disagree": 0}, "on_each_pair's_order": {"agree": 1, "disagree": 0}, "mean_difference": -0.025, "mean_absolute_difference_as_percent_of_the_mean_size": 1.9, "mean_absolute_difference_in_changes_between_members_as_percent_of_their_mean_size": 5.6}, "CCSD(T) on a cluster against r²SCAN+rVV10": {"on_each_member's_sign": {"agree": 2, "disagree": 0}, "on_each_pair's_order": {"agree": 0, "disagree": 1}, "mean_difference": 0.095, "mean_absolute_difference_as_percent_of_the_mean_size": 9.7, "mean_absolute_difference_in_changes_between_members_as_percent_of_their_mean_size": 138.9}, "RPBE against r²SCAN+rVV10": {"on_each_member's_sign": {"agree": 2, "disagree": 0}, "on_each_pair's_order": {"agree": 0, "disagree": 1}, "mean_difference": 0.05, "mean_absolute_difference_as_percent_of_the_mean_size": 9.3, "mean_absolute_difference_in_changes_between_members_as_percent_of_their_mean_size": 133.3}, "ωB97M-V on a cluster against r²SCAN+rVV10": {"on_each_member's_sign": {"agree": 2, "disagree": 0}, "on_each_pair's_order": {"agree": 0, "disagree": 0, "too_close_to_tell": 1}, "mean_difference": 0.03, "mean_absolute_difference_as_percent_of_the_mean_size": 6.2, "mean_absolute_difference_in_changes_between_members_as_percent_of_their_mean_size": 88.9}}}, {"quantity": "the saddle's energy from the gas, in eV", "methods_and_checks": ["Plane-wave PAW DFT on slabs in VASP 6.6.1, with no zero-point terms. A learned potential proposed the structures, r²SCAN+rVV10 converged them, and any other method is a single point on those. Where 17 saddles from the same search were set against experiments, mostly for small molecules on silicon and metals, r²SCAN+rVV10's energy from the gas was off by 0.38 eV on average (70% of their mean size), and too low in 16. Against seven measured activation energies of eliminations from silanes, halodisilanes and germanes in the gas, r²SCAN+rVV10 with zero-point terms was off by 0.18 eV on average (8%), and missed our mark on the changes between like reactions (0.28 eV off, or about 100% of their mean size). On those molecules ωB97M-V (7%) and CCSD(T) (5%) met our marks. The highest step of one atom's removal didn't predict the measured activation energies of eight whole etches of Si and SiO₂, and missed our mark. Three of those, all by halogens or their atoms, had a stage for which no path to a stable product was found, and the other five were off by 0.8 eV on average (about 80%). These checks, and any counts of repeated searches, are from calculations in our DFT code, another code. The quickest 26 of 28 steps that were searched afresh in both codes had the same sort of outcome, though in one a search found only a part of the path. Their r²SCAN+rVV10 barriers and other energies differed by a mean 0.018 eV (under 2%), and by at most 0.05 eV but for two reaction energies (0.13 and 0.28 eV), whose searches probably found different products. The other 2 weren't compared. RPBE has no dispersion term, so can put a state that dispersion binds, as it does a large adsorbed molecule, far too high. The methods' agreement is therefore also counted without it. A value “on a cluster” is a hybrid's on the slab, corrected to the named method on a cluster that is cut from it, and so isn't independent of that hybrid's."], "members": [{"member": "to *N (a back bond)", "note": "Its own record lists a doubt.", "r²SCAN+rVV10": 0.01, "CCSD(T) on a cluster": 0.49, "HSE06-D3(BJ)": 0.32, "rev-vdW-DF2": 0.1, "RPBE": 0.86, "ωB97M-V on a cluster": 0.31}, {"member": "to *NH (a back bond)", "note": "Its own record lists a doubt. The bond may stay as a dative one, so this is an addition across it.", "r²SCAN+rVV10": -0.46, "CCSD(T) on a cluster": -0.03, "HSE06-D3(BJ)": -0.18, "rev-vdW-DF2": -0.31, "RPBE": 0.49, "ωB97M-V on a cluster": -0.2}], "agreement": {"margin": 0.03, "all methods but CCSD(T) on a cluster and RPBE and ωB97M-V on a cluster": {"on_each_member's_sign": {"agree": 1, "disagree": 0, "too_close_to_tell": 1}, "on_each_pair's_order": {"agree": 1, "disagree": 0}}, "all methods": {"on_each_member's_sign": {"agree": 0, "disagree": 1, "too_close_to_tell": 1}, "on_each_pair's_order": {"agree": 1, "disagree": 0}}, "HSE06-D3(BJ) against r²SCAN+rVV10": {"on_each_member's_sign": {"agree": 1, "disagree": 0, "too_close_to_tell": 1}, "on_each_pair's_order": {"agree": 1, "disagree": 0}, "mean_difference": 0.295, "mean_absolute_difference_as_percent_of_the_mean_size": 125.5, "mean_absolute_difference_in_changes_between_members_as_percent_of_their_mean_size": 6.4}, "rev-vdW-DF2 against r²SCAN+rVV10": {"on_each_member's_sign": {"agree": 1, "disagree": 0, "too_close_to_tell": 1}, "on_each_pair's_order": {"agree": 1, "disagree": 0}, "mean_difference": 0.12, "mean_absolute_difference_as_percent_of_the_mean_size": 51.1, "mean_absolute_difference_in_changes_between_members_as_percent_of_their_mean_size": 12.8}, "CCSD(T) on a cluster against r²SCAN+rVV10": {"on_each_member's_sign": {"agree": 0, "disagree": 0, "too_close_to_tell": 2}, "on_each_pair's_order": {"agree": 1, "disagree": 0}, "mean_difference": 0.455, "mean_absolute_difference_as_percent_of_the_mean_size": 193.6, "mean_absolute_difference_in_changes_between_members_as_percent_of_their_mean_size": 10.6}, "RPBE against r²SCAN+rVV10": {"on_each_member's_sign": {"agree": 0, "disagree": 1, "too_close_to_tell": 1}, "on_each_pair's_order": {"agree": 1, "disagree": 0}, "mean_difference": 0.9, "mean_absolute_difference_as_percent_of_the_mean_size": 383.0, "mean_absolute_difference_in_changes_between_members_as_percent_of_their_mean_size": 21.3}, "ωB97M-V on a cluster against r²SCAN+rVV10": {"on_each_member's_sign": {"agree": 1, "disagree": 0, "too_close_to_tell": 1}, "on_each_pair's_order": {"agree": 1, "disagree": 0}, "mean_difference": 0.28, "mean_absolute_difference_as_percent_of_the_mean_size": 119.1, "mean_absolute_difference_in_changes_between_members_as_percent_of_their_mean_size": 8.5}}}, {"quantity": "the adsorption energy, in eV", "methods_and_checks": ["Plane-wave PAW DFT on slabs in VASP 6.6.1, with no zero-point terms. A learned potential proposed the structures, r²SCAN+rVV10 converged them, and any other method is a single point on those. Where 17 saddles from the same search were set against experiments, mostly for small molecules on silicon and metals, r²SCAN+rVV10's energy from the gas was off by 0.38 eV on average (70% of their mean size), and too low in 16. Against seven measured activation energies of eliminations from silanes, halodisilanes and germanes in the gas, r²SCAN+rVV10 with zero-point terms was off by 0.18 eV on average (8%), and missed our mark on the changes between like reactions (0.28 eV off, or about 100% of their mean size). On those molecules ωB97M-V (7%) and CCSD(T) (5%) met our marks. The highest step of one atom's removal didn't predict the measured activation energies of eight whole etches of Si and SiO₂, and missed our mark. Three of those, all by halogens or their atoms, had a stage for which no path to a stable product was found, and the other five were off by 0.8 eV on average (about 80%). These checks, and any counts of repeated searches, are from calculations in our DFT code, another code. The quickest 26 of 28 steps that were searched afresh in both codes had the same sort of outcome, though in one a search found only a part of the path. Their r²SCAN+rVV10 barriers and other energies differed by a mean 0.018 eV (under 2%), and by at most 0.05 eV but for two reaction energies (0.13 and 0.28 eV), whose searches probably found different products. The other 2 weren't compared. RPBE has no dispersion term, so can put a state that dispersion binds, as it does a large adsorbed molecule, far too high. The methods' agreement is therefore also counted without it. A value “on a cluster” is a hybrid's on the slab, corrected to the named method on a cluster that is cut from it, and so isn't independent of that hybrid's."], "members": [{"member": "to *N (a back bond)", "note": "Its own record lists a doubt.", "r²SCAN+rVV10": -1.19, "CCSD(T) on a cluster": -0.92, "HSE06-D3(BJ)": -1.04, "rev-vdW-DF2": -1.06, "RPBE": -0.51, "ωB97M-V on a cluster": -1.0}, {"member": "to *NH (a back bond)", "note": "Its own record lists a doubt. The bond may stay as a dative one, so this is an addition across it.", "r²SCAN+rVV10": -1.18, "CCSD(T) on a cluster": -0.97, "HSE06-D3(BJ)": -1.03, "rev-vdW-DF2": -1.06, "RPBE": -0.5, "ωB97M-V on a cluster": -1.02}], "agreement": {"margin": 0.03, "all methods but CCSD(T) on a cluster and RPBE and ωB97M-V on a cluster": {"on_each_member's_sign": {"agree": 2, "disagree": 0}, "on_each_pair's_order": {"agree": 0, "disagree": 0, "too_close_to_tell": 1}}, "all methods": {"on_each_member's_sign": {"agree": 2, "disagree": 0}, "on_each_pair's_order": {"agree": 0, "disagree": 0, "too_close_to_tell": 1}}, "HSE06-D3(BJ) against r²SCAN+rVV10": {"on_each_member's_sign": {"agree": 2, "disagree": 0}, "on_each_pair's_order": {"agree": 0, "disagree": 0, "too_close_to_tell": 1}, "mean_difference": 0.15, "mean_absolute_difference_as_percent_of_the_mean_size": 12.7, "mean_absolute_difference_in_changes_between_members_as_percent_of_their_mean_size": null}, "rev-vdW-DF2 against r²SCAN+rVV10": {"on_each_member's_sign": {"agree": 2, "disagree": 0}, "on_each_pair's_order": {"agree": 0, "disagree": 0, "too_close_to_tell": 1}, "mean_difference": 0.125, "mean_absolute_difference_as_percent_of_the_mean_size": 10.5, "mean_absolute_difference_in_changes_between_members_as_percent_of_their_mean_size": null}, "CCSD(T) on a cluster against r²SCAN+rVV10": {"on_each_member's_sign": {"agree": 2, "disagree": 0}, "on_each_pair's_order": {"agree": 0, "disagree": 0, "too_close_to_tell": 1}, "mean_difference": 0.24, "mean_absolute_difference_as_percent_of_the_mean_size": 20.3, "mean_absolute_difference_in_changes_between_members_as_percent_of_their_mean_size": null}, "RPBE against r²SCAN+rVV10": {"on_each_member's_sign": {"agree": 2, "disagree": 0}, "on_each_pair's_order": {"agree": 0, "disagree": 0, "too_close_to_tell": 1}, "mean_difference": 0.68, "mean_absolute_difference_as_percent_of_the_mean_size": 57.4, "mean_absolute_difference_in_changes_between_members_as_percent_of_their_mean_size": null}, "ωB97M-V on a cluster against r²SCAN+rVV10": {"on_each_member's_sign": {"agree": 2, "disagree": 0}, "on_each_pair's_order": {"agree": 0, "disagree": 0, "too_close_to_tell": 1}, "mean_difference": 0.175, "mean_absolute_difference_as_percent_of_the_mean_size": 14.8, "mean_absolute_difference_in_changes_between_members_as_percent_of_their_mean_size": null}}}, {"quantity": "the reaction energy, in eV", "methods_and_checks": ["Plane-wave PAW DFT on slabs in VASP 6.6.1, with no zero-point terms. A learned potential proposed the structures, r²SCAN+rVV10 converged them, and any other method is a single point on those. Where 17 saddles from the same search were set against experiments, mostly for small molecules on silicon and metals, r²SCAN+rVV10's energy from the gas was off by 0.38 eV on average (70% of their mean size), and too low in 16. Against seven measured activation energies of eliminations from silanes, halodisilanes and germanes in the gas, r²SCAN+rVV10 with zero-point terms was off by 0.18 eV on average (8%), and missed our mark on the changes between like reactions (0.28 eV off, or about 100% of their mean size). On those molecules ωB97M-V (7%) and CCSD(T) (5%) met our marks. The highest step of one atom's removal didn't predict the measured activation energies of eight whole etches of Si and SiO₂, and missed our mark. Three of those, all by halogens or their atoms, had a stage for which no path to a stable product was found, and the other five were off by 0.8 eV on average (about 80%). These checks, and any counts of repeated searches, are from calculations in our DFT code, another code. The quickest 26 of 28 steps that were searched afresh in both codes had the same sort of outcome, though in one a search found only a part of the path. Their r²SCAN+rVV10 barriers and other energies differed by a mean 0.018 eV (under 2%), and by at most 0.05 eV but for two reaction energies (0.13 and 0.28 eV), whose searches probably found different products. The other 2 weren't compared. RPBE has no dispersion term, so can put a state that dispersion binds, as it does a large adsorbed molecule, far too high. The methods' agreement is therefore also counted without it. A value “on a cluster” is a hybrid's on the slab, corrected to the named method on a cluster that is cut from it, and so isn't independent of that hybrid's."], "members": [{"member": "to *N (a back bond)", "note": "Its own record lists a doubt. It's to the lowest product found, which is at another bond or site than the path. The path's own is -0.13 eV in r²SCAN+rVV10.", "r²SCAN+rVV10": -0.28, "HSE06-D3(BJ)": -0.1, "rev-vdW-DF2": -0.14, "RPBE": 0.12}, {"member": "to *NH (a back bond)", "note": "Its own record lists a doubt. The bond may stay as a dative one, so this is an addition across it.", "r²SCAN+rVV10": 0.19, "CCSD(T) on a cluster": 0.38, "HSE06-D3(BJ)": 0.35, "rev-vdW-DF2": 0.3, "RPBE": 0.81, "ωB97M-V on a cluster": 0.31}], "agreement": {"margin": 0.03, "all methods but RPBE and CCSD(T) on a cluster and ωB97M-V on a cluster": {"on_each_member's_sign": {"agree": 2, "disagree": 0}, "on_each_pair's_order": {"agree": 1, "disagree": 0}}, "all methods": {"on_each_member's_sign": {"agree": 1, "disagree": 1}, "on_each_pair's_order": {"agree": 1, "disagree": 0}}, "HSE06-D3(BJ) against r²SCAN+rVV10": {"on_each_member's_sign": {"agree": 2, "disagree": 0}, "on_each_pair's_order": {"agree": 1, "disagree": 0}, "mean_difference": 0.17, "mean_absolute_difference_as_percent_of_the_mean_size": 72.3, "mean_absolute_difference_in_changes_between_members_as_percent_of_their_mean_size": 4.3}, "rev-vdW-DF2 against r²SCAN+rVV10": {"on_each_member's_sign": {"agree": 2, "disagree": 0}, "on_each_pair's_order": {"agree": 1, "disagree": 0}, "mean_difference": 0.125, "mean_absolute_difference_as_percent_of_the_mean_size": 53.2, "mean_absolute_difference_in_changes_between_members_as_percent_of_their_mean_size": 6.4}, "RPBE against r²SCAN+rVV10": {"on_each_member's_sign": {"agree": 1, "disagree": 1}, "on_each_pair's_order": {"agree": 1, "disagree": 0}, "mean_difference": 0.51, "mean_absolute_difference_as_percent_of_the_mean_size": 217.0, "mean_absolute_difference_in_changes_between_members_as_percent_of_their_mean_size": 46.8}}}]}